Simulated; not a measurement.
{"formula": "KCrP2Se7", "space_group": "C2", "property": "Bader charges", "method": {"name": "r²SCAN+rVV10, with Bader's analysis of the density", "program": "our DFT code", "known_error": "In our tests on over 100 crystals, our DFT code's and VASP's mean charges of an element differed by 0.01 e in the median, and by about 0.3 e at most, in perchlorates, where our DFT code's match a calculation with all the electrons."}, "notes": ["Sites are numbered by element in the order of the structure's list, and are given only where an element's atoms differ by 0.05 e or more.", "A Bader charge is not an oxidation state: in a salt it's usually smaller, and in an alloy it also counts how the atoms share the space.", "Our own script averages the atoms' charges, and gives any maximum of the density on a bond between two like atoms of a non-metal or metalloid to those atoms.", "The remaining notes are on the crystal's structure and ground state.", "Without a U, the gap in r²SCAN+rVV10 of a compound with moments on an open d shell can be several times too narrow.", "r²SCAN+rVV10 can choose the wrong magnetic order, or give one to a crystal that really has none."], "values": {"mean_charges_e": {"K": 0.86, "Cr": 1.27, "P": 0.52, "Se": -0.45}, "charges_of_unlike_sites_e": {"Se1": -0.29, "Se2": -0.5, "Se3": -0.47, "Se4": -0.46}, "mean_basin_volumes_Å3": {"K": 23.8, "Cr": 10.8, "P": 15.1, "Se": 32.9}}, "structure": {"cell": {"a": 9.055, "b": 10.125, "c": 6.545, "beta": 98.3}, "sites": [["K", "2a", 0, 0, 0], ["Cr", "2b", 0, 0.4137, 0.5], ["P", "4c", 0.2036, 0.7602, 0.578], ["Se", "2b", 0, 0.8964, 0.5], ["Se", "4c", 0.15, 0.5817, 0.7377], ["Se", "4c", 0.1554, 0.3909, 0.2107], ["Se", "4c", 0.1786, 0.2428, 0.6895]], "relaxed_in": "r²SCAN+rVV10", "starting_structure": "a calculated one from the Open Quantum Materials Database"}, "ground_state": {"method": "r²SCAN+rVV10", "program": "our DFT code", "energy_above_hull_meV_per_atom": 5, "magnetic_order": "antiferromagnetic"}, "run_times": {"this_property": ["Our DFT code, r²SCAN+rVV10 single point with Bader charges (22 atoms, 72 k-points, spin-polarised): 2.8 min on 16 vCPUs (Intel Xeon)."]}}